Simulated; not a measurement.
{"fragment": "cyclo[C(CC)CCCHCH]", "formula": "C7H2", "face": "RuAl(110)", "about": "Part of a network of reactions for the thermal atomic layer deposition of RuAl on itself. The slab was cut from the crystal at rev-vdW-DF2's lattice (a = 2.993 Å), and is 6.3 Å thick, with its lowest 50% of atoms held and Al and Ru outermost. In rev-vdW-DF2 its surface energy is 42% above that of the lowest face that was tried, (100), at chemical potentials midway between those of the film's equilibria with its two neighbouring solids. In rev-vdW-DF2's tests of this slab with Cl, CO and an adatom, a finer k-mesh than the energies' moved an energy of adsorption by up to 0.007 eV (0.4%), a wider cell (where the site was the same) by 0.01 eV (0.6%), and more held layers by 0.05 eV (2.7%), where the percentages are of those energies' mean size. The clean slab has no moment in rev-vdW-DF2, but r²SCAN+rVV10 has a magnetic state that is 1 meV an atom lower, which isn't used.", "method": "Plane-wave PAW DFT. rev-vdW-DF2 made the structures and vibrations, from starts that learned potentials proposed, and r²SCAN+rVV10, optB88-vdW and RPBE are single points on those structures. optB88-vdW is close kin to rev-vdW-DF2, so their agreement shows little, and RPBE has no dispersion, so it binds large fragments too weakly. A star marks what is adsorbed. Each fragment is alone in its cell on a clean face, where a film that grows is crowded and rough. Energies are electronic, with no zero-point energy unless they say so. The slab is Al32Ru32, with its lowest 32 atoms held, in a cell of 1.01 nm² by 22.5 Å, with a dipole correction. Its k-mesh is 2×2 shifted for structures and 3×3 for energies, which are extrapolated from a Gaussian smearing of 0.2 eV. Each energy had a search for lower electronic states. rev-vdW-DF2's also tested for a magnet, and the other methods have spin only where it found one. Free molecules and solids were relaxed in rev-vdW-DF2 too, in cells and meshes of their own, and each method has one cutoff for them and the slab. Atoms count as bonded within 1.22 times the sum of their covalent radii plus 0.1 Å, and hollows of different stacking aren't told apart. Wavenumbers are with the slab held still, so by the reduced mass the stretch of a bond to one of its atoms is too low, by up to about half where that atom is much the lighter.", "search": "The learned potential PET-MAD relaxed 112 starts, which were made by docking it at random sites. It then tried 96 changes to the lowest. Another learned potential relaxed 144 more starts. DFT relaxed 2 of the proposed structures.", "known_errors": ["Against 9 binding energies of H, O and small molecules on Ru, Rh and Ir, derived from measurements, the mean absolute error was 0.33 eV (29% of the mean size) in rev-vdW-DF2, 0.49 (43%) in r²SCAN+rVV10, 0.33 (29%) in optB88-vdW and 0.29 (25%) in RPBE. In rev-vdW-DF2, all of them were too strong. RPBE's error is mostly that of NH₃ and two alkanes, which it binds too weakly or not at all. In rev-vdW-DF2, 7 differences between them of over 0.2 eV (0.61 on average) were 25% off, and 100% had the right sign. So rev-vdW-DF2 missed our pass mark (0.2 eV and 25%, with differences under 50% off and 85% right in sign). Trends between faces are barely tested. No measured case had a halogen, a precursor or a large ligand, or was on Mo or a compound.", "A random 75 early fragments were searched again, about three times as hard and from another seed. In rev-vdW-DF2 that found a state over 0.1 eV lower (3% of a mean formation energy) in 6 of them, by at most 0.8 eV. The larger ones among them had had about 50 to 65 starts on PET-MAD, where later ones have 112."], "first_starts_that_became_something_else_on_PET-MAD": {"[C]1[C][C]2[CH][CH][C][C]12*": 1, "[C]1[C][CH]2[C][C][CH]2[C]1*": 1, "cyclo[C(C)C(CC)CCH]* + H*": 1}, "formation_energy_eV": {"reaction": "7 CH4(g) → cyclo[C(CC)CCCHCH]* + 13 H2(g)", "rev-vdW-DF2": 8.71, "r²SCAN+rVV10": 9.48, "optB88-vdW": 8.95, "RPBE": 10.98, "range": "2.27 eV, 24% of their mean size (0.77 eV without RPBE)", "signs": "agree"}, "in_rev-vdW-DF2": {"bonded": "C to 1 Al and 2 Ru (×3); C to 1 Al and 1 Ru; C to 1 Ru (×3)", "bonds_to_the_slab_Å": {"C1–Ru(s)": [1.98, 2.13], "C1–Al(s)": [2.14], "C2–Ru(s)": [2.12], "C2–Al(s)": [2.29], "C3–Ru(s)": [2.27], "C4–Al(s)": [2.03], "C4–Ru(s)": [2.2, 2.21], "C5–Ru(s)": [2.06, 2.22], "C5–Al(s)": [2.47], "C6–Ru(s)": [2.27], "C8–Ru(s)": [2.25]}, "own_bonds_Å": {"C1–C2": 1.34, "C2–C3": 1.45, "C3–C4": 1.47, "C4–C5": 1.44, "C5–C6": 1.45, "C6–H7": 1.09, "C3–C8": 1.46, "C6–C8": 1.44, "C8–H9": 1.09}, "bader_charge_e": -2.22, "bader_charges_e": {"C1": -0.62, "C2": -0.42, "C3": -0.04, "C4": -0.7, "C5": -0.43, "C6": -0.09, "H7": 0.07, "C8": -0.08, "H9": 0.08}, "work_function_eV": {"clean": 4.91, "with_it": 4.54}, "d_band_centre_of_the_bonded_atoms_when_clean_eV": -0.83, "largest_move_of_a_slab_atom_Å": 0.29, "wavenumbers_cm-1": "204 226 234 313 336 381 401 446 470 543 567 587 616 795 819 860 906 1010 1046 1137 1161 1205 1301 1317 1499 3103 3119", "poses_and_their_eV_above_it_on_the_structures_mesh": [["C to 1 Al and 2 Ru (×3); C to 1 Al and 1 Ru; C to 1 Ru (×3)", 0.0], ["C to 1 Al and 2 Ru (×2); C to 1 Al and 1 Ru (×3); C to 1 Ru (×2)", 0.13]], "structure_Å": "C1 0.00 0.00 1.35; C2 0.10 1.32 1.58; C3 -0.66 2.52 1.90; C4 -0.28 3.85 1.41; C5 -1.35 4.77 1.64; C6 -2.41 4.03 2.31; H7 -3.35 4.44 2.68; C8 -2.01 2.66 2.42; H9 -2.60 1.86 2.88; Al(s) -1.28 0.79 -0.17; Ru(s) -0.25 -1.55 0.13; Ru(s) 1.51 0.80 0.08; Ru(s) -2.03 3.19 0.24; Al(s) 0.90 3.22 -0.12; Ru(s) -0.27 5.63 0.12; Al(s) -2.85 5.79 -0.04"}, "run_times": ["a search for a fragment's poses with the learned potential PET-MAD (73 atoms): 397 s on 16 vCPUs (AMD EPYC).", "relaxations with a learned potential, and not DFT (73 atoms): 21 s on one shared H100.", "rev-vdW-DF2 relaxation of a slab, 3 runs (64 to 73 atoms): 22 to 128 s each on 16 vCPUs (AMD EPYC, Intel Xeon).", "rev-vdW-DF2 single point on a slab, with a search for lower electronic states, 3 runs (64 to 73 atoms): 40 to 566 s each on 16 vCPUs (AMD EPYC, Intel Xeon).", "r²SCAN+rVV10 single point on a slab, with a search for lower electronic states, 2 runs (64 to 73 atoms): 60 to 182 s each on 16 vCPUs (AMD EPYC).", "optB88-vdW single point on a slab, with a search for lower electronic states, 2 runs (64 to 73 atoms): 42 to 61 s each on 16 vCPUs (AMD EPYC, Intel Xeon).", "RPBE single point on a slab, with a search for lower electronic states, 2 runs (64 to 73 atoms): 22 s each on 16 vCPUs (AMD EPYC, Intel Xeon).", "rev-vdW-DF2 force constants of an adsorbate by finite differences in the DFT code, 2 runs (73 atoms): 221 to 919 s each on 16 vCPUs (AMD EPYC, Intel Xeon)."]}